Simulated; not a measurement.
{"formula": "CaLa4Ir2", "space_group": "Ima2", "property": "Mössbauer parameters", "of": {"nucleus": "193Ir"}, "method": {"name": "r²SCAN", "program": "our DFT code", "known_error": "In our tests its isomer shifts missed 7 measured ones by 0.12 mm/s on average, of a range of 2.5, but none was in an alloy."}, "notes": ["The parameters are for atoms at rest. They are calculated with harder PAW data than usual. Velocities are for the γ ray of 73 keV. The splitting has the sign of eQVzz, for the ground level's tabulated quadrupole moment Q of +751 mb (Stone, IAEA, INDC(NDS)-0833, 2021). A site's number counts its element's sites in the structure's order.", "The isomer shift is against Ir metal, from the density at the nucleus by a straight line that is fitted to the measured shifts of 7 sites. So few sites make the known error itself unsure, and five of them are complex ions, which we calculated in salts of our own choice. We have compared this nucleus's splitting with measurement in only one oxide, where they agreed.", "Spin–orbit coupling is left out, which can move the gradients at and beside Ir. In our tests it moved some heavy elements' by next to nothing, and Bi's in Bi₂Se₃ by over half.", "In our repeats, our DFT code's and VASP's largest splittings of this nucleus differed by over a quarter in 8 of 34 crystals."], "values": {"sites": {"Ir1": {"isomer_shift_mm_per_s": 2.68}, "Ir2": {"isomer_shift_mm_per_s": 3.27}}, "mean_isomer_shift_mm_per_s": 2.97}, "structure": {"cell": {"a": 7.98, "b": 16.845, "c": 6.88}, "sites": [["Ca", "4b", 0.25, 0.1019, 0], ["La", "4b", 0.25, 0.5095, 0.0005], ["La", "4b", 0.25, 0.6087, 0.5056], ["La", "8c", 0.0037, 0.1898, 0.4398], ["Ir", "4a", 0, 0, 0.2352], ["Ir", "4b", 0.25, 0.7393, 0.2058]], "relaxed_in": "r²SCAN", "starting_structure": "a calculated one from the Alexandria database"}, "ground_state": {"method": "r²SCAN", "program": "our DFT code", "energy_above_hull_meV_per_atom": 104, "magnetic_order": "none"}, "notes_on_the_results": {"notes": ["By Löwdin's projections, Ir1's d orbitals hold 8.13 electrons, and dxy + dx²−y² − (dxz + dyz)/2 − dz² is −0.03, with z along the axis of Vzz; Ir2's d orbitals hold 8.03 electrons, and dxy + dx²−y² − (dxz + dyz)/2 − dz² is −0.02, with z along the axis of Vzz. These counts move charge from anions to cations, so they compare only between sites with like neighbours, and to about 0.03 electron. A positive imbalance makes Vzz more positive, but uneven p orbitals, which aren't counted, often outweigh it."]}, "run_times": {"this_property": ["Our DFT code, r²SCAN single point with electric field gradients, 2 runs (14 atoms, 800 eV cutoff): 1.7 min (200 k-points) and 4.5 min (384 k-points) on 16 vCPUs (Intel Xeon).", "Our DFT code, r²SCAN single point (14 atoms, 200 k-points): 64 s on 16 vCPUs (Intel Xeon).", "Together these used 1.9 vCPU-hours."]}}